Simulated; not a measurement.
{"formula": "Fe2RhCu", "space_group": "P4/mmm", "property": "band gap", "method": {"name": "HSE06, without phonons or spin–orbit coupling", "program": "dft", "known_error": "In our tests HSE06 closed several narrow gaps, of up to 0.3 eV, and an optical one of 0.75 eV. A zero can also be false where the real crystal has a lower symmetry."}, "notes": ["The remaining notes are on the crystal's structure and ground state.", "r²SCAN puts the magnetic metals Cr, Fe and Co too low in energy beside many of their compounds, so one that has been made can seem unstable, most of all where that element is among its competing phases.", "r²SCAN can give a metal moments that are too large, or that the real one lacks, and can choose the wrong order."], "caution": "The crystal's structure or ground state is in some doubt; see the notes after the results.", "values": {"band_gap_eV": 0.0}, "structure": {"cell": {"a": 3.673, "c": 3.718}, "sites": [["Fe", "2e", 0, 0.5, 0.5], ["Rh", "1a", 0, 0, 0], ["Cu", "1c", 0.5, 0.5, 0]], "relaxed_in": "r²SCAN", "starting_structure": "a calculated one from the Alexandria database"}, "ground_state": {"method": "r²SCAN", "program": "dft", "energy_above_hull_meV_per_atom": 104, "band_gap_eV": 0.0, "magnetic_order": "ferromagnetic"}, "notes_on_the_results": {"notes": ["Neither spin has a gap at the Fermi level in HSE06.", "The remaining notes are on the crystal's structure and ground state.", "The ground state leaves out spin–orbit coupling, which is strong on Rh, and can change or remove the moments, and with them the order and any gap."]}, "run_times": {"this_property": ["HSE06 single point with band energies (4 atoms, 384 k-points, bands at 7 k-points, spin-polarised): 3.9 min on 16 vCPUs (AMD EPYC).", "HSE06 single point (4 atoms, 384 k-points, spin-polarised): 81 s on 16 vCPUs (AMD EPYC).", "Together these used 84 vCPU-minutes."]}}